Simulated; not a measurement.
{"formula": "Rh4IrZn", "space_group": "Pmmm", "property": "electric field gradients and quadrupole couplings", "method": {"name": "r²SCAN", "program": "dft", "known_error": "These runs use's own PAW data, which differ from the ground state's."}, "notes": ["The gradients are for atoms at rest. Vzz is the tensor's principal value of largest size. A coupling is the size of eQVzz/h, for the isotope's tabulated quadrupole moment Q (Stone, IAEA, INDC(NDS)-0833, 2021). A site's number counts its element's sites in the structure's order.", "Spin–orbit coupling is left out, which can move the gradients at and beside Ir. In our tests it moved some heavy elements' by next to nothing, and Bi's in Bi₂Se₃ by over half."], "caution": "Some of these results are doubtful; see the notes after them.", "values": {"sites": {"Rh1": {"Vzz_1e21_V_per_m2": -2.14, "asymmetry": 0.62}, "Rh2": {"Vzz_1e21_V_per_m2": -2.04, "asymmetry": 0.95}, "Ir": {"Vzz_1e21_V_per_m2": 0.83, "asymmetry": 0.5, "Vzz_axis": "along a (towards a neighbouring Ir)", "isotope": "191Ir", "quadrupole_coupling_size_MHz": 16.4, "highest_NQR_line_MHz": 8.55}, "Zn": {"Vzz_1e21_V_per_m2": 3.61, "asymmetry": 0.27, "isotope": "67Zn", "quadrupole_coupling_size_MHz": 10.6, "highest_NQR_line_MHz": 3.15}}}, "structure": {"cell": {"a": 2.702, "b": 3.794, "c": 8.044}, "sites": [["Rh", "2q", 0, 0, 0.3368], ["Rh", "2t", 0.5, 0.5, 0.1676], ["Ir", "1a", 0, 0, 0], ["Zn", "1h", 0.5, 0.5, 0.5]], "relaxed_in": "r²SCAN", "starting_structure": "a calculated one from the Alexandria database"}, "ground_state": {"method": "r²SCAN", "program": "dft", "energy_above_hull_meV_per_atom": 65, "magnetic_order": "none"}, "notes_on_the_results": {"notes": ["At Ir, a coarser mesh of k-points changes the gradient by 10%.", "By Löwdin's projections in the DFT code, Ir's d orbitals hold 7.83 electrons, and dxy + dx²−y² − (dxz + dyz)/2 − dz² is +0.08, with z along the axis of Vzz. These counts move charge from anions to cations, so they compare only between sites with like neighbours, and to about 0.03 electron. A positive imbalance makes Vzz more positive, but uneven p orbitals, which aren't counted, often outweigh it.", "The gradient at Ir is less sure than the known error says.", "At Rh1, Rh2 and Zn, a coarser mesh of k-points may change the gradient by up to a quarter, or by 0.04 × 10²¹ V/m² where it is small.", "Where the asymmetry is near 1, Vzz's sign and axis say little."]}, "run_times": {"this_property": ["r²SCAN single point with electric field gradients (6 atoms, 4,620 k-points): 63 s on 4 vCPUs (Intel Xeon).", "r²SCAN single point with electric field gradients on a coarser k-mesh as a check (6 atoms, 2,244 k-points): 39 s on 4 vCPUs (Intel Xeon).", "r²SCAN single point (6 atoms, 1,050 k-points): 21 s on 4 vCPUs (AMD EPYC).", "Together these used 8.2 vCPU-minutes."]}}